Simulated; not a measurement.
{"formula": "Sr2CuO2(CO3)", "space_group": "I4/m", "property": "band gap and magnetic moments under pressure", "method": {"name": "r²SCAN, from cells of slightly less and more volume with the shape and atoms relaxed, at 0 K", "program": "dft", "known_error": "In our tests of r²SCAN on nine mostly stiff crystals without moments, the gap's dE/d ln V was on average 1.0 eV from the measured one and its dE/dP 7 meV per GPa, though a soft crystal's error per GPa can be many times that, and those tests say nothing of a magnet's slopes."}, "notes": ["The remaining notes are on the crystal's structure and ground state.", "r²SCAN can choose the wrong magnetic order, or give one to a crystal that really has none."], "caution": "Some of these results are doubtful; see the notes after them.", "structure": {"cell": {"a": 7.788, "c": 15.051}, "sites": [["Sr", "4e", 0, 0, 0.1284], ["Sr", "4e", 0, 0, 0.3518], ["Sr", "8g", 0, 0.5, 0.1356], ["Cu", "8f", 0.25, 0.25, 0.25], ["C", "8h", 0.2447, 0.2642, 0], ["O", "8h", 0.0783, 0.266, 0], ["O", "16i", 0.0001, 0.2499, 0.2397], ["O", "16i", 0.1744, 0.2367, 0.4258]], "relaxed_in": "r²SCAN", "starting_structure": "a calculated one from the Materials Project"}, "values": {"gap_slope_with_pressure_meV_per_GPa": 6.8, "gap_slope_with_log_volume_eV": -0.65, "least_direct_gap_slope_with_log_volume_eV": -0.7, "log_moment_slope_with_log_volume": 0.12, "hydrostatic_bulk_modulus_GPa": 95.1}, "ground_state": {"method": "r²SCAN", "program": "dft", "energy_above_hull_meV_per_atom": 23, "band_gap_eV": 0.54, "magnetic_order": "antiferromagnetic"}, "notes_on_the_results": {"notes": ["With 2% less and more volume (steps of 0.02 in ln V), and the shape and atoms relaxed, in the same magnetic order, the pressure changes by +1.99 and −1.81 GPa, which is a bulk modulus of 95.1 GPa. Each 1% of volume changes a by 0.27% and c by 0.46%.", "The r²SCAN gap changes by +13 meV when squeezed and by −13 meV when stretched, so dE/d ln V is −0.65 eV and dE/dP is 6.8 meV per GPa.", "The least direct gap changes by +13 meV when squeezed and by −15 meV when stretched, so its dE/d ln V is −0.70 eV and its dE/dP is 7.3 meV per GPa.", "The integral of the spin density's size, which is 0.08 μB per atom, changes by −0.26% when squeezed and by +0.22% when stretched, so d ln m/d ln V is 0.12.", "A slope of under 1 eV in the volume is within the method's error, so even its sign is unsure.", "The remaining notes are on the crystal's structure and ground state.", "The crystal's relaxation began in space group I-4 with 36 atoms in the primitive cell, and ended within 0.03 Å of the higher symmetry of space group I4/m.", "Without a U, the gap in r²SCAN of a compound with moments on an open d shell can be several times too narrow."]}, "run_times": {"this_property": ["r²SCAN relaxation in a fixed cell, 5 runs (36 atoms, 5×5×5 k-mesh, spin-polarised): from 2.0 min (1 step) to 4.4 min (6 steps) on 16 vCPUs (AMD EPYC), summing to 16 min.", "r²SCAN single point with band energies, 3 runs (36 atoms, 5×5×5 k-mesh, bands at 27 k-points, spin-polarised): 1.7 to 1.8 min each on 16 vCPUs (AMD EPYC), summing to 5.2 min.", "Together these used 5.5 vCPU-hours."]}}